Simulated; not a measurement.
{"formula": "BaNpO3", "space_group": "Pm-3m", "property": "band gap", "method": {"name": "HSE06, without phonons or spin–orbit coupling", "program": "dft", "known_error": "We have no test on such magnets, and in our tests on four magnetic dioxides of actinides HSE06 missed the measured gap by 0.3 eV on average."}, "notes": ["Whether the gap is direct is judged in the zone of the magnetic cell, which is twice as large as the crystal's primitive cell and folds its bands.", "Spin–orbit coupling, which is left out, splits a partly filled f shell, and may change this gap markedly.", "The remaining notes are on the crystal's structure and ground state.", "A real form can lie above another if it is made at high pressure or temperature. DFT can also misrank two forms, as r²SCAN puts rutile above anatase, and hcp Co above bcc.", "A partly filled 5f shell has several states in r²SCAN, and a calculation can end in one that is up to 0.1 eV per atom above the lowest, with another gap and another ranking of the magnetic orders.", "The ground state's moments on neptunium are the spins alone, without the orbital moments that spin–orbit coupling brings. The real moments on neptunium, and their order, may be quite different, or they may vanish.", "r²SCAN puts the filled 5f levels of neptunium too high and the empty ones too low, so the real gap may be much wider than r²SCAN's, as it was by 1.5 to 2 eV in our tests of three dioxides.", "r²SCAN can choose the wrong magnetic order, or give one to a crystal that really has none."], "caution": "The crystal's structure or ground state is in some doubt; see the notes after the results.", "structure": {"cell": {"a": 4.434}, "sites": [["Ba", "1a", 0, 0, 0], ["Np", "1b", 0.5, 0.5, 0.5], ["O", "3c", 0, 0.5, 0.5]], "relaxed_in": "r²SCAN", "starting_structure": "a calculated one from the Materials Project"}, "values": {"band_gap_eV": 2.93, "gap_type": "indirect", "least_direct_gap_eV": 3.27, "band_gap_with_spin_orbit_eV": null}, "ground_state": {"method": "r²SCAN", "program": "dft", "energy_above_hull_meV_per_atom": 44, "band_gap_eV": 1.06, "band_gap_with_spin_orbit_eV": 0.88, "magnetic_order": "antiferromagnetic", "kind_of_order_is_decided_in_this_method": false}, "notes_on_the_results": {"notes": ["HSE06 with spin–orbit coupling isn't set up here for magnets. The change that the coupling makes in r²SCAN would leave a gap of 2.75 eV, but what it does to this partly filled shell there needn't hold in HSE06.", "The remaining notes are on the crystal's structure and ground state.", "The crystal lies 44 meV per atom above another structure of this formula, one built by analogy with a form of BaPuO₃, in space group Pnma.", "The magnetic order is undecided, since the states that were compared may fill their orbitals differently.", "Against the structure on which the magnetic orders were first compared, the lowest one's relaxation strains the crystal by up to 1.7%."]}, "run_times": {"this_property": ["HSE06 single point with band energies, 2 runs (10 atoms, 48 k-points, bands at 4 k-points, spin-polarised): 2.9 to 9.9 min each on 16 vCPUs (AMD EPYC).", "PBEsol+U single point, 2 runs (10 atoms, 16 k-points, spin-polarised): 6 to 7 s each on 4 vCPUs (AMD EPYC).", "PBEsol+U search for the lowest filling of the orbitals (10 atoms, 16 k-points, spin-polarised, light settings): 44 s on 4 vCPUs (AMD EPYC).", "Together these used 3.5 vCPU-hours."]}}